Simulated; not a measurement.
{"formula": "Li2ZnCl4", "space_group": "Fd-3m", "property": "band gap under pressure", "method": {"name": "r²SCAN, from cells of slightly less and more volume with the shape and atoms relaxed, at 0 K", "program": "dft", "known_error": "In our tests of r²SCAN on nine mostly stiff crystals without moments, the gap's dE/d ln V was on average 1.0 eV from the measured one and its dE/dP 7 meV per GPa, though a soft crystal's error per GPa can be many times that."}, "notes": ["The remaining notes are on the crystal's structure and ground state.", "The gap of a halide in r²SCAN is typically 25 to 35% too narrow, by our tests."], "structure": {"origin_choice": 2, "cell": {"a": 10.318}, "sites": [["Li", "16c", 0, 0, 0], ["Zn", "8b", 0.375, 0.375, 0.375], ["Cl", "32e", 0.247, 0.247, 0.247]], "relaxed_in": "r²SCAN", "starting_structure": "a measured one from the Crystallography Open Database"}, "values": {"gap_slope_with_pressure_meV_per_GPa": 62.9, "gap_slope_with_log_volume_eV": -2.27, "least_direct_gap_slope_with_log_volume_eV": -2.27, "hydrostatic_bulk_modulus_GPa": 36.1}, "ground_state": {"method": "r²SCAN", "program": "dft", "energy_above_hull_meV_per_atom": 0, "band_gap_eV": 4.95, "magnetic_order": "none"}, "notes_on_the_results": {"notes": ["With 2% less and more volume (steps of 0.02 in ln V), and the shape and atoms relaxed, the pressure changes by +0.76 and −0.69 GPa, which is a bulk modulus of 36.1 GPa.", "The r²SCAN gap changes by +46 meV when squeezed and by −45 meV when stretched, so dE/d ln V is −2.27 eV and dE/dP is 62.9 meV per GPa.", "The gap stays direct, so the least direct gap has nearly the same slope."]}, "run_times": {"this_property": ["r²SCAN relaxation in a fixed cell, 3 runs (14 atoms, 5×5×5 k-mesh): from 9 s (1 step) to 15 s (3 steps) on 4 vCPUs (AMD EPYC), summing to 36 s.", "r²SCAN single point with band energies, 3 runs (14 atoms, bands at 8 k-points): from 7 s (4×4×4 k-mesh) to 7 s (3×3×3 k-mesh) on 4 vCPUs (AMD EPYC), summing to 21 s.", "Together these used 3.8 vCPU-minutes."]}}